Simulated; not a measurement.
{"formula": "Ba2Mg2MnF10", "space_group": "C2/m", "property": "effective masses", "method": {"name": "r²SCAN+U without spin–orbit coupling or phonons, as the bare bands' conductivity masses, averaged over each edge's carriers at 300 K", "program": "The DFT code and BoltzTraP2 26.3.1"}, "notes": ["A carrier's mass is the harmonic mean over directions.", "The distance to the next band is the least at one k-point, among the states within 0.1 eV of the edge.", "A density-of-states mass is that of one band with both spins which would hold as many carriers.", "The moments are held in their order, which a real crystal may have lost at 300 K. Another order, even of nearly the same energy, can halve or double a heavy mass.", "Values are capped at 50 mₑ. A heavier mass is only rough, and the interpolation's noise can make it far too light.", "These masses can depend strongly on the U, and with the same U two codes differed by a quarter in one of our tests. Real carriers in such a crystal may hop as small polarons, which are left out.", "Coordinates of k are in the reciprocal axes of the conventional cell.", "The remaining notes are on the crystal's structure and ground state.", "In our tests on five chlorides and bromides, the gap in r²SCAN with a U was up to 1.5 eV too narrow. We have tested no fluoride, whose gap may be several eV too narrow.", "r²SCAN+U can choose the wrong magnetic order, or give one to a crystal that really has none."], "caution": "Some of these results are doubtful; see the notes after them.", "values": {"electron_mass_mₑ": 0.58, "electron_masses_by_direction_mₑ": {"at 2° from the normal to the ab plane": 0.56, "along b": 0.57, "at 2° from a": 0.6}, "electron_density_of_states_mass_mₑ": 0.36, "effective_density_of_conduction_states_at_300_K_per_cm3": 5.4e+18, "conduction_bottom_at": "Γ", "distance_to_the_next_conduction_band_of_its_spin_eV": 1.34, "distance_to_the_conduction_bottom_of_the_other_spin_eV": 0.44, "hole_mass_mₑ": 34, "hole_masses_by_direction_mₑ": {"along b": 15, "along a": 43, "normal to the ab plane": "over 50"}, "hole_density_of_states_mass_mₑ": 8.9, "effective_density_of_valence_states_at_300_K_per_cm3": 6.7e+20, "valence_top_at": "zone-boundary point k = (1, 0, 0)", "distance_to_the_next_valence_band_of_its_spin_eV": 0.22, "distance_to_the_valence_top_of_the_other_spin_eV": 2.66}, "structure": {"cell": {"a": 18.447, "b": 5.895, "c": 8.14, "beta": 111.19}, "sites": [["Ba", "4i", 0.1176, 0, 0.7242], ["Ba", "4i", 0.2141, 0, 0.3006], ["Mg", "4g", 0, 0.2442, 0], ["Mg", "4i", 0.3235, 0, 0.9909], ["Mn", "4i", 0.4245, 0, 0.556], ["F", "4e", 0.25, 0.25, 0], ["F", "4h", 0, 0.2617, 0.5], ["F", "4i", 0.0208, 0, 0.1757], ["F", "4i", 0.2692, 0, 0.7398], ["F", "4i", 0.363, 0, 0.2513], ["F", "4i", 0.4772, 0, 0.8289], ["F", "8j", 0.1091, 0.245, 0.0154], ["F", "8j", 0.1574, 0.2512, 0.4871]], "relaxed_in": "r²SCAN+U (U = 1.7 eV on Mn)", "starting_structure": "a calculated one from the Materials Project"}, "ground_state": {"method": "r²SCAN+U", "program": "dft", "energy_above_hull_meV_per_atom": 0, "magnetic_order": "ferromagnetic", "kind_of_order_is_decided_in_this_method": false}, "notes_on_the_results": {"notes": ["Holes, whose edge lies at the zone-boundary point k = (1, 0, 0): 15.3 mₑ along b, 42.9 along a and 13000 normal to the ab plane, with a harmonic mean of 33.9. Their density-of-states mass, that of one band with both spins which would hold as many carriers as all their valleys do, is 8.94 mₑ. At the edge's own wavevector, the next band of its spin lies 0.27 eV lower. Among the states within 0.1 eV of the edge, that vertical distance falls to about 0.22 eV. The other spin's edge lies about 2.66 eV lower.", "The remaining notes are on the crystal's structure and ground state.", "The magnetic order is undecided, since the lowest states are too close to rank with confidence.", "The gap depends on the order: in r²SCAN+U and on the same k-points, another state, with opposed spins and no net moment, has a gap that is 0.21 eV wider."], "on_the_method": {"known_error": "We have no test on magnets or on bands as narrow as its holes', whose masses depend strongly on the functional and the U, and whose real carriers often hop as small polarons."}}, "run_times": {"this_property": ["r²SCAN+U single point with band energies, 7 runs (30 atoms, 120 k-points, spin-polarised): from 48 s (bands at 40 k-points) to 2.0 min (bands at 160 k-points) on 16 vCPUs, summing to 9.5 min.", "BoltzTraP2, band interpolation and Boltzmann transport (30 atoms, 5 bands, 207 irreducible k-points): 3 s on 4 vCPUs (AMD EPYC).", "Together these used 2.5 vCPU-hours."]}}